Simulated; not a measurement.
{"formula": "Ba2TaVO6", "space_group": "I4/mmm", "property": "magnetic ground state among collinear orders", "method": {"name": "r²SCAN+U (U = 1 eV on V)", "program": "dft", "known_error": "On oxides and halides with a U in our tests, it told rightly whether a magnet has a net moment or is an antiferromagnet in 158 of 184, missed measured ordered moments by 0.3 μB on average, and gave an order to 10 of 11 that really have none. Its competing phases and elements may have used one too. Put on one zero, their energies agreed within 0.13 meV per atom in nine of ten, but about one magnetic run in fifty ended in another state."}, "notes": ["The moments are spins alone, and a site's is that within a sphere whose radius is about 0.4 of its atom's shortest bond.", "The values with spin–orbit coupling rest on a further run, with no atom moved and the spins started along c. All the others leave it out.", "In our tests on oxides, the gap in r²SCAN with a U missed measured ones by 0.5 eV on average, and was about as often too wide as too narrow.", "With a U, an order of the d orbitals can distort a crystal far more than it really does."], "caution": "Some of these results are doubtful; see the notes after them.", "structure": {"cell": {"a": 5.687, "c": 8.227}, "sites": [["Ba", "4d", 0, 0.5, 0.25], ["Ta", "2a", 0, 0, 0], ["V", "2b", 0, 0, 0.5], ["O", "4e", 0, 0, 0.2422], ["O", "8h", 0.2492, 0.2492, 0]], "relaxed_in": "r²SCAN+U (U = 1 eV on V)", "starting_structure": "a calculated one from the Alexandria database"}, "values": {"magnetic_order": "antiferromagnetic", "kind_of_order_is_decided_in_this_method": true, "net_moment_μB_per_formula_unit": 0.0, "site_moments_μB": {"V": [1.51, -1.51]}, "with_spin_orbit": {"sizes_of_spin_moments_μB": {"V": 1.51}}, "without_it_on_the_same_k_points": {"sizes_of_spin_moments_μB": {"V": 1.51}}, "list_of_orders": [{"order": "the ground state's order (spins opposed in 2/3 of the V–V pairs at 5.72 Å and 2/3 at 5.74 Å)", "energy_meV_per_magnetic_atom": -12.1}, {"order": "spins opposed in 2/3 of the V–V pairs at 5.72 Å and 1/3 at 5.74 Å", "energy_meV_per_magnetic_atom": -11.5}, {"order": "spins opposed in none of the V–V pairs at 5.72 Å and all at 5.74 Å", "energy_meV_per_magnetic_atom": -8.9}, {"order": "parallel spins", "energy_meV_per_magnetic_atom": 0}]}, "ground_state": {"method": "r²SCAN+U", "program": "dft", "energy_above_hull_meV_per_atom": 0}, "notes_on_the_results": {"notes": ["By their coarse meshes of k-points, the list's energies can be several meV off.", "The crystal's relaxation began in space group Fm-3m with 10 atoms in the primitive cell, and didn't keep that symmetry.", "The lowest calculated mixture of competing phases rests on the fitted energy of V, with which that metal's compounds are usually off by 0.1 eV for each of its atoms, and seldom by over 0.3. Alloys and other metal-rich compounds of V are left out in r²SCAN+U, and one of them might lower the mixture.", "Spins are parallel out to 5.69 Å, and opposed in all of the V–V pairs at 5.75 Å and in none at 8.04 Å. The spins form alternating (001) layers, 4.1 Å apart. In the usual cubic axes of the undistorted crystal, they are (100) layers.", "This is the lowest state found from five collinear starts. The list's distances and energies, per V, are from rougher runs with fewer k-points, on the structure relaxed from parallel spins. With the two compared states relaxed and with the full k-points, this state lies 30 meV per V below parallel spins. The list leaves out the state without moments, which lies at +1418.", "This order ends lower than in the list, after a relaxation that strains the crystal by up to 1.6%.", "The electrons with a U may settle in several states, and this is the lowest that a search found in this cell. The orbitals with a U have less symmetry than the starting structure, and the atoms were free to follow. A run that starts from free atoms' orbitals, with high parallel spins, ends instead in a metal. That lies 27 meV per atom above the lowest state that a search of the orbitals finds, with both on a starting guess that a learned potential had relaxed and DFT hadn't."]}}